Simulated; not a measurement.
{"property": "XPS core-level shifts at a defect", "host": "zinc-blende GaAs", "formula": "GaAs", "space_group": "F-43m", "defect": "Be on a site of Ga next to Si on a site of Ga", "symbol": "Be_Ga–Si_Ga(0)", "charge": 0, "series": ["Core-level shifts of Be in zinc-blende GaAs", "Core-level shifts of Si in zinc-blende GaAs", "Core-level shifts of the host's atoms around a guest on a site of Ga next to Si on a site of Ga in zinc-blende GaAs"], "method": "Every value is calculated by DFT, and not measured, in the plane-wave PAW program VASP 6.6.1. The cell has 216 sites, on a lattice from r²SCAN in our DFT code, with one mean-value k-point, a cutoff of 410 eV, a finer grid for the density than usual and the PAW files As_GW, Be_GW, Ga_GW and Si_GW. The start is the lowest state of this charge in an earlier search of many sites, shapes and spins, in r²SCAN and HSE06. Its relaxation is in the meta-GGA r²SCAN, as a closed shell. That state's bonds, charges and core levels are used to choose at most three atoms, within 5.5 Å of the defect. On that structure, r²SCAN, the screened hybrid HSE06 and the GGA PBEsol give each one's binding energy as the difference of two total energies (ΔSCF), without and with a whole core hole. Its electron leaves the cell, the valence electrons relax, and the atoms and the other core electrons are held. The hole has no spin, and there is no spin–orbit coupling. Such an energy holds a constant of the PAW file, so only its shift is given, from a reference in the same supercell. Our own code aligns each cell with the perfect one by its far atoms' core levels, and takes out the potential of a charged defect's images, as Kumagai and Oba's point charges (Phys. Rev. B 89, 195205) in the crystal's calculated static permittivity. Bader charges are from critic2, with the smooth valence density summed in the whole density's basins, so they can differ from all-electron ones. The warm-ups start from neutral atoms' density, which in a charged cell draws a harmless warning from VASP's mixer (BRMIX).", "definitions": "A positive shift is to a higher binding energy. It's that between two peaks of one sample, with one Fermi level, in the limit of few defects. A defect that moves the Fermi level also moves all the peaks together, which isn't counted. A charged defect's own potential is counted, with no screening by free carriers or by a nearby defect of the other sign. The initial-state part is from the Kohn–Sham core level in the ground state, and the screening part is the rest, which is negative where the electrons screen the hole better than at the reference. The final state is the one that an SCF with a closed shell reached, and there are no satellites, widths or intensities. Few atoms lie beside a dilute defect, so a shift doesn't show that its peak could be seen. A small v is a vacancy.", "lab_check": "This method missed its lab check, whose mark was a mean miss of 25%. On 36 shifts of a host's atom with one or two known bonds changed, r²SCAN's mean miss was 0.63 eV, or 56% of the measured shifts' mean size (59% in HSE06 and 52% in PBEsol). Of the 34 that were measured at 0.3 eV or more, it gave 33 the right sign and 1 almost no shift, but it gave the smaller shift of Si–H in silicon the wrong sign. All are lines of O, C, Si, Ge or As, so no metal's line was checked, and none was measured at a lone defect in a bulk crystal. They are of the same bond at a surface, at an interface or in a film, where its strain, screening and charge differ. Our shift was too large in 13 of the 14 where our defect was charged (mostly O–H), and too small in 15 of the 22 where it was neutral. On 6 shifts between two forms of a guest, mostly in heavily doped or implanted samples, r²SCAN's mean miss was 2.55 eV (89%), with every sign right. Most of that miss is from two shifts in SiO₂ between forms of opposite charge, which it made about 2.5 times too large.", "known_error": "In our tests in r²SCAN, a cell about twice as large moved 35 shifts at 16 charged defects by a mean 0.02 eV (1.5% of their mean size) and at most 0.08, and 12 shifts at 6 neutral ones by a mean 0.04 eV (6%) and at most 0.15, at a deep defect in silicon. A cutoff of 600 eV with harder PAW files for the light elements moved 20 shifts by a mean 0.01 eV (0.7%). Like atoms' core levels in the perfect cells differ by up to 0.04 eV, and mostly by under 0.01, so a shift of under 0.1 eV means little. Searching 61 defects again, with three times the random moves, found a lower state at 7 of their 183 stable charges (4%).", "notes": ["With one k-point, atoms that should be alike beside a deep defect in silicon can differ in their places and shifts, and the most shifted of them is the one given. This host's narrow gap probably gives it the same error.", "For Be 1s, r²SCAN's initial-state shifts are rough, and so are its screening parts. The whole shifts aren't affected.", "In our tests on a few gas molecules, the frozen core of this PAW file for Si made Si 2p shifts about 10% larger than all-electron ΔSCF's in PySCF with bonds to F or Cl, and about 20% with bonds to O.", "This PAW file for As freezes the shallow 3d shell that holds the hole, which can put its shifts off, above all beside O or F. "], "lines": [{"line": "Be 1s", "atom": "Be1", "which": "the defect's own Be", "neighbours_in_r²SCAN": "4 As at 2.28 to 2.34 Å", "Bader_charge_in_r²SCAN_e": 1.54, "against": "the line of Be_Ga(-1) in the same crystal", "note": "With the hole in the reference the far atoms feel only part of the charge that they do of a hole in the perfect crystal (69% in PBEsol). So some charge may have fallen towards that hole, or another final state may lie close by, and this shift is less sure.", "shift_eV": {"r²SCAN": 0.3, "HSE06": 0.31, "PBEsol": 0.29}, "agreement_between_methods": "The three methods agree on the sign. They span 0.02 eV, or 7% of their mean size.", "alignment_and_images_included_in_r²SCAN_eV": 0.17, "reference_sites_in_r²SCAN": [{"neighbours": "4 As at 2.29 to 2.30 Å", "Bader_charge_e": 1.54}]}, {"line": "Si 2p", "atom": "Si2", "which": "the defect's own Si", "neighbours_in_r²SCAN": "4 As at 2.39 to 2.41 Å", "Bader_charge_in_r²SCAN_e": 1.14, "against": "the line of Si_Ga(+1) in the same crystal", "note": "With the hole in the reference the far atoms feel only part of the charge that they do of a hole in the perfect crystal (73% in PBEsol). So some charge may have fallen towards that hole, or another final state may lie close by, and this shift is less sure.", "shift_eV": {"r²SCAN": -0.27, "HSE06": -0.27, "PBEsol": -0.25}, "agreement_between_methods": "The three methods agree on the sign. They span 0.02 eV, or 8% of their mean size.", "parts_in_r²SCAN_eV": {"initial_state": -0.27, "screening": 0.0}, "alignment_and_images_included_in_r²SCAN_eV": -0.2, "reference_sites_in_r²SCAN": [{"neighbours": "4 As at 2.39 Å"}]}, {"line": "As 3d", "atom": "As6", "which": "the As whose bonds the defect changes most, or one of several such, which is on or near a site of its own, 2.3 Å from the nearest part of the defect", "neighbours_in_r²SCAN": "1 Be at 2.34 Å, 1 Si at 2.39 Å and 2 Ga at 2.48 Å", "Bader_charge_in_r²SCAN_e": -0.94, "against": "the line of As in the perfect crystal", "shift_eV": {"r²SCAN": 0.16, "HSE06": 0.17, "PBEsol": 0.15}, "agreement_between_methods": "The three methods agree on the sign. They span 0.02 eV, or 13% of their mean size.", "parts_in_r²SCAN_eV": {"initial_state": 0.12, "screening": 0.04}, "alignment_and_images_included_in_r²SCAN_eV": -0.02, "reference_sites_in_r²SCAN": [{"neighbours": "4 Ga at 2.45 Å", "Bader_charge_e": -0.67}]}], "structure_in_r²SCAN": {"shape": "One Be lies on a 4-fold site of Ga, with 4 As at 2.28 to 2.34 Å. One Si lies on a 4-fold site of Ga, with 4 As at 2.39 to 2.41 Å. Those two atoms are 3.95 Å apart.", "largest_force_eV_per_Å": 0.02, "triplet_above_the_closed_shell_at_this_structure_and_k_point_eV": 1.52, "nearest_and_most_shifted_atoms": {"columns": "atom, x, y and z (Å from the defect's middle), Bader charge (e), and initial-state shift (eV; As 3d, Be 1s, Ga 2p and Si 2p) from its own site in the perfect crystal, or for one of the defect's own atoms from its reference. The initial-state shifts of Ga are rough here, with the d shell frozen, which has moved them by up to 0.6 eV, or more than their size", "rows": ["Be1 1.397 -1.397 0.024 +1.54 +0.29", "Si2 -1.397 1.397 -0.024 +1.14 -0.27", "As3 2.735 -0.079 1.316 -0.91 -0.29", "As4 0.079 -2.736 1.317 -0.91 -0.29", "As5 2.708 -2.708 -1.335 -0.91 -0.30", "As6 0.035 -0.035 -1.299 -0.94 +0.12", "As7 -0.045 2.801 1.374 -0.75 +0.35", "As8 -2.801 0.045 1.374 -0.75 +0.35", "As9 -2.799 2.800 -1.387 -0.74 +0.39", "Ga10 -1.355 -1.431 2.785 +0.66 +0.04", "Ga11 1.431 1.355 2.785 +0.66 +0.04", "Ga12 1.375 1.422 -2.801 +0.66 +0.05", "Ga13 -1.421 -1.375 -2.801 +0.66 +0.05", "Ga14 4.199 -1.380 2.788 +0.66 -0.10", "Ga15 1.380 -4.199 2.788 +0.66 -0.10", "Ga16 4.182 -4.182 -0.033 +0.66 -0.07", "Ga17 -4.257 1.456 2.817 +0.66 +0.14", "Ga18 -4.257 4.257 0.018 +0.67 +0.16"]}, "references": {"Be_Ga(-1)": "One Be lies on a 4-fold site of Ga, with 4 As at 2.29 to 2.30 Å.", "Si_Ga(+1)": "One Si lies on a 4-fold site of Ga, with 4 As at 2.39 Å."}, "primitive_cell_Å": ["2.8340 -2.8341 0.0000", "-2.8340 0.0000 -2.8340", "2.8340 2.8341 0.0000"], "supercell_matrix": [[3, 6, 3], [3, 0, 3], [3, 0, -3]], "nearest_image_Å": 17}, "run_times": ["r²SCAN relaxation in VASP, with core levels and a triplet's single point, 3 runs (216 atoms): 1,097 to 1,726 s each on 16 vCPUs (AMD EPYC).", "r²SCAN relaxation of the perfect cell in VASP, with core levels (216 atoms): 655 s on 16 vCPUs (AMD EPYC).", "r²SCAN single point in VASP, and its Bader charges in critic2, 4 runs (216 atoms): 976 to 1,143 s each on 16 vCPUs (AMD EPYC, Intel Xeon).", "r²SCAN single points without a core hole and with each, in VASP, from a semilocal warm-up, 4 runs (216 atoms): 717 to 4,283 s each on 16 vCPUs (AMD EPYC, Intel Xeon).", "HSE06 single point without a core hole, in VASP, from a semilocal warm-up, 4 runs (216 atoms): 1,531 to 1,983 s each on 16 vCPUs (AMD EPYC, Intel Xeon).", "HSE06 single point with a core hole, in VASP, from a semilocal warm-up, 6 runs (216 atoms): 1,879 to 2,729 s each on 16 vCPUs (AMD EPYC, Intel Xeon).", "PBEsol single points without a core hole and with each, in VASP, from a semilocal warm-up, 4 runs (216 atoms): 416 to 1,096 s each on 16 vCPUs (AMD EPYC, Intel Xeon).", "PBEsol single point without a core hole, in VASP, from a semilocal warm-up (216 atoms): 140 s on 16 vCPUs (Intel Xeon)."]}